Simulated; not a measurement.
{"formula": "CdZnTe2", "space_group": "P3m1", "property": "point defect", "of": {"defect": "Al on Zn's site"}, "method": {"name": "r²SCAN+rVV10 supercell at one k-point, searched from several starting structures in PBEsol, corrected for its size, and set against HSE06's band edges", "program": "VASP 6.6.1, with our DFT code for the band edges and the permittivity, and pydefect 0.10.1 for the correction"}, "notes": ["Charges from +1 to −1 were calculated, in a supercell of 48 atoms whose images lie 11.5 Å apart. There, at one mean-value k-point, away from Γ, VASP relaxed twelve defect structures with PBEsol, and then, with r²SCAN+rVV10, the best at each charge that the defect held. A relaxation stops, often at its first step in the second functional, once it is predicted to gain under 4 meV more in the first or 8 meV in the second, and that gain is counted. One that runs out of steps may have up to 50 meV left. The size correction (after Kumagai and Oba) uses a static permittivity of 10.1 to 10.5 by axis.", "Only the nearest neighbours are listed, so longer bonds may be left out.", "The remaining notes are on the crystal's structure and ground state.", "The gap in r²SCAN+rVV10 is typically 20 to 30% too narrow, by our tests.", "With spin–orbit coupling a gap in r²SCAN+rVV10 is usually too narrow, so it needn't be nearer the real one than the gap without."], "values": {"host_band_gap_eV": 1.69, "stable_charges": [1, 0], "transition_levels": [{"charges": "+1/0", "above_valence_band_eV": 1.67, "below_conduction_band_eV": 0.02, "kind": "shallow donor"}], "formation_energy_with_fermi_level_at_valence_band_top_eV": {"+1": -0.71, "0": 0.96, "-1": 2.98}, "formation_energy_with_fermi_level_in_mid_gap_eV": 0.13, "growth_for_these_energies": {"favours_the_defect": "most", "chemical_potentials_from_elements_at_0_K_eV": {"Al": 0.0, "Zn": -0.12}, "in_equilibrium_with": ["the phases into which the crystal would decompose, in its place", "elemental Al", "solid CdTe from the Materials Project", "solid ZnTe from the Materials Project", "solid CdAl₂Te₄ from the Materials Project"]}}, "structure": {"cell": {"a": 4.434, "c": 7.355}, "sites": [["Cd", "1a", 0, 0, 0], ["Zn", "1b", "1/3", "2/3", 0.4924], ["Te", "1a", 0, 0, 0.3819], ["Te", "1b", "1/3", "2/3", 0.8508]], "relaxed_in": "r²SCAN+rVV10", "starting_structure": "a calculated one from the Alexandria database"}, "ground_state": {"method": "r²SCAN+rVV10", "program": "our DFT code", "energy_above_hull_meV_per_atom": 25, "magnetic_order": "none"}, "notes_on_the_results": {"notes": ["Aligned by the mean electrostatic potential, HSE06's valence-band top lies 0.23 eV below r²SCAN+rVV10's, and its conduction-band bottom 0.22 eV above r²SCAN+rVV10's, whose gap is 1.24 eV with the supercell's settings. These values leave out spin–orbit coupling, which narrows the ground state's gap by 0.27 eV. Unless it is said below, a deep level stays put while those edges move, so its depth changes by that edge's shift.", "The level (+1/0) is shallow: no deeper state of its electron was found by a search that began in PBEsol, and a hydrogen-like model with a calculated band mass of 0.12 free-electron masses binds it by roughly 0.016 eV. No negative state was found to be stable in the gap (though the crossing (+1/−1) lies only 0.16 eV inside the conduction band).", "At a charge of +1, it has 4 Te at 2.64 to 2.69 Å, where Zn had 4 Te at 2.64 to 2.69 Å.", "At a charge of −1 it or the atoms near it can rearrange, but the best such structure that was found misses being stable by 0.34 eV where it comes nearest: it has 4 Te at 2.78 to 3.26 Å and 2 Zn at 3.02 to 3.12 Å, where Zn had 4 Te at 2.64 to 2.69 Å (of which 1 Te is now 4.75 Å away), and lies 2.2 Å off the site.", "These energies put the crystal 25 meV per atom above its competing phases of other formulas, which is within the functional's error, so it is taken as level with them, which narrows the chemical potentials' range or fixes them.", "With the Fermi level less than 0.71 eV above the valence-band top its energy is below zero, so it would form until it had pushed the Fermi level back.", "The remaining notes are on the crystal's structure and ground state.", "Another structure of this formula, one from the Materials Project in space group I-42d, lies 22 meV per atom below the crystal."], "on_the_method": {"known_error": "Twenty donors' levels were 0.15 eV from measured ones on average, but the seven deeper than 0.1 eV were 0.4 off and the worst 1.4; formation energies were 0.5 eV off for Schottky and Frenkel pairs, nearly all in halides, and a like calculation of neutral oxygen vacancies was 0.8 eV off."}}, "run_times": {"this_property": ["Our DFT code, r²SCAN single point, 2 runs (4 atoms): 3 s (75 k-points) and 6 s (375 k-points) on 4 vCPUs (AMD EPYC).", "Our DFT code, r²SCAN single point with band energies, 2 runs (4 atoms, 75 k-points): 4 s (bands at 7 k-points) and 7 s (bands at 68 k-points) on 4 vCPUs (AMD EPYC).", "Our DFT code, HSE06 single point (4 atoms, 144 k-points): 20 s on 16 vCPUs (AMD EPYC).", "Our DFT code, r²SCAN single point with band energies (4 atoms, 196 k-points, bands at 4 k-points): 6 s on 4 vCPUs (AMD EPYC).", "Our DFT code, r²SCAN DFPT Γ-point phonons, permittivity and Born charges with their ground state (4 atoms, 240 k-points, 756-point k-mesh for the density and further k-points of its own for the field's response): 38 s on 16 vCPUs (AMD EPYC).", "pydefect, finite-size charge corrections, 18 runs: 2 to 3 s each on 4 vCPUs (AMD EPYC), summing to 41 s.", "Its runs, timed or not, include those on the perfect crystal, and any on an element, but not those behind its hull of competing phases."]}}